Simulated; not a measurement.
{"formula": "KZnScTe3", "space_group": "Cmcm", "property": "orbital make-up of the electronic states", "method": {"name": "r²SCAN+rVV10, with Löwdin's projections of the states", "program": "our DFT code", "known_error": "In our tests on 61 crystals, our DFT code and VASP agreed within 0.05 eV on a centre and 1 point on a share nine times in ten, but another choice of orbitals often changes a share by 10 to 60% of itself, and typically moves a centre by 0.1 eV, or by 0.3 for an early metal's d and 0.7 for a metal's p."}, "notes": ["Our DFT code projects the states on free atoms' orbitals, made orthogonal by Löwdin's method, and our own script averages over energy, so counts and shares are approximate.", "A shell's centre is the mean energy of the middle 80% of its filled states, over all its element's atoms, and its marks are the means around their 10% and 90% points. Its count includes its share of the bonds, so a formally empty shell has one too.", "In our tests against measurement (in arXiv:1505.05245 and arXiv:2007.11150), r²SCAN put the d states of Zn and Cd 1.6 to 3.2 eV too high.", "Energies are from the valence-band top, and states are counted down to −17 eV. A shell may have gaps between its marks, so its centre is a mean and needn't be a level. Weight in a distant band can pull a mark far out, and the centre too.", "The shares of the highest filled and the lowest empty state are means over any states that are degenerate with them. Those within 0.3 eV can differ, since a flatter band nearby can outweigh that state.", "The rest of the states lies in shells that aren't named, such as most elements' outer s, or in no orbital, as between the atoms. Most metals' empty p shells aren't projected on, so their neighbours' counts and shares take in part of that weight.", "The d shell of Sc is wide enough to take in part of the neighbours' states, so its weight in the filled states can be too high.", "These states are calculated without spin–orbit coupling, which would split Te 5p.", "The remaining notes are on the crystal's structure and ground state.", "The gap in r²SCAN+rVV10 is typically 20 to 30% too narrow, by our tests.", "With spin–orbit coupling a gap in r²SCAN+rVV10 is usually too narrow, so it needn't be nearer the real one than the gap without."], "structure": {"cell": {"a": 4.23, "b": 15.397, "c": 11.19}, "sites": [["K", "4c", 0, 0.2468, 0.25], ["Zn", "4c", 0, 0.5366, 0.25], ["Sc", "4a", 0, 0, 0], ["Te", "4c", 0, 0.9303, 0.25], ["Te", "8f", 0, 0.3724, 0.5527]], "relaxed_in": "r²SCAN+rVV10", "starting_structure": "a calculated one, made by putting other elements into a structure from the Materials Project or the Crystallography Open Database and relaxing it with the learned potential PET-OMat"}, "values": {"filled_shells": {"K 3p": {"electrons_per_atom": 6.0, "centre_eV": -14.27, "lower_mark_eV": -14.3, "upper_mark_eV": -14.2}, "Zn 3d": {"electrons_per_atom": 10.0, "centre_eV": -7.21, "lower_mark_eV": -7.3, "upper_mark_eV": -7.1}, "Sc 3d": {"electrons_per_atom": 1.7, "centre_eV": -2.31, "lower_mark_eV": null, "upper_mark_eV": -1.2}, "Te 5s": {"electrons_per_atom": 1.8, "centre_eV": -10.89, "lower_mark_eV": -11.6, "upper_mark_eV": -8.5}, "Te 5p": {"electrons_per_atom": 4.9, "centre_eV": -2.27, "lower_mark_eV": -4.2, "upper_mark_eV": -0.9}}, "shares_within_0.3_eV_of_the_valence_band_top_percent": {"Te 5p": 94, "Sc 3d": 3, "Zn 3d": 1, "the rest": 2}, "shares_within_0.3_eV_of_the_conduction_band_bottom_percent": {"Sc 3d": 85, "Te 5p": 6, "the rest": 8}, "shares_of_the_highest_filled_state_percent": {"Te 5p": 97, "Zn 3d": 1, "the rest": 1}, "shares_of_the_lowest_empty_state_percent": {"Sc 3d": 81, "Te 5p": 4, "Te 5s": 1, "the rest": 14}}, "ground_state": {"method": "r²SCAN+rVV10", "program": "our DFT code", "energy_above_hull_meV_per_atom": 7, "magnetic_order": "none"}, "notes_on_the_results": {"notes": ["Part of Sc 3d lies far down, among the s bands, which pull its lower mark down to −7.1 eV, so that isn't given as a value.", "The highest energy at which K 3p holds most of the states is −14.17 eV, and the next band begins 2.15 eV above that."]}, "run_times": {"this_property": ["Our DFT code, r²SCAN+rVV10 single point with density of states (12 atoms, 108 k-points, 980-point k-mesh for the density of states): 66 s on 16 vCPUs (Intel Xeon)."]}}